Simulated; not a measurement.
{"formula": "LaRuP", "space_group": "P2_13", "property": "orbital make-up of the electronic states", "method": {"name": "r²SCAN, with Löwdin's projections of the states", "program": "our DFT code", "known_error": "In our tests on 61 crystals, our DFT code and VASP agreed within 0.05 eV on a centre and 1 point on a share nine times in ten, but another choice of orbitals often changes a share by 10 to 60% of itself, and typically moves a centre by 0.1 eV, or by 0.3 for an early metal's d and 0.7 for a metal's p."}, "notes": ["Our DFT code projects the states on free atoms' orbitals, made orthogonal by Löwdin's method, and our own script averages over energy, so counts and shares are approximate.", "A shell's centre is the mean energy of the middle 80% of its filled states, over all its element's atoms, and its marks are the means around their 10% and 90% points. Its count includes its share of the bonds, so a formally empty shell has one too.", "Energies are from the Fermi level, and states are counted down to −12 eV, or −17 for La 5d and P 3p. A shell may have gaps between its marks, so its centre is a mean and needn't be a level. Weight in a distant band can pull a mark far out, and the centre too.", "Densities of states are of both spins, and are converged to about 5%, except beside narrow peaks and in dips. Those at the Fermi level are averaged over about 0.1 eV, so beside a steep edge they take in its tail.", "The rest of the states lies in shells that aren't named, such as most elements' outer s, or in no orbital, as between the atoms. Most metals' empty p shells aren't projected on, so their neighbours' counts and shares take in part of that weight.", "The d shell of La is wide enough to take in part of the neighbours' states, so its weight in the filled states and at the Fermi level can be too high.", "The f shell of La is empty in the free atom, so its count is mixed in from other states, and its weight in the filled states and at the Fermi level depends much on the projection."], "structure": {"cell": {"a": 6.289}, "sites": [["La", "4a", 0.1173, 0.1173, 0.1173], ["Ru", "4a", 0.4216, 0.4216, 0.4216], ["P", "4a", 0.8352, 0.8352, 0.8352]], "relaxed_in": "r²SCAN", "starting_structure": "a calculated one from the Alexandria database"}, "values": {"filled_shells": {"La 5d": {"electrons_per_atom": 2.1, "centre_eV": -2.23, "lower_mark_eV": null, "upper_mark_eV": -0.4}, "La 4f": {"electrons_per_atom": 0.2, "centre_eV": -1.44, "lower_mark_eV": -4.6, "upper_mark_eV": -0.3}, "Ru 4d": {"electrons_per_atom": 7.5, "centre_eV": -2.09, "lower_mark_eV": -4.7, "upper_mark_eV": -0.6}, "P 3p": {"electrons_per_atom": 3.5, "centre_eV": -3.9, "lower_mark_eV": -5.0, "upper_mark_eV": -1.2}}, "states_at_the_fermi_level_per_eV_per_atom": 0.39, "mean_states_per_eV_per_atom_in_ranges_from_the_fermi_level": {"−1.5 to 0 eV": 0.99, "−0.3 to 0 eV": 0.61, "0 to 0.3 eV": 0.25, "0 to 1.5 eV": 0.55}, "shares_at_the_fermi_level_percent": {"Ru 4d": 42, "La 5d": 29, "P 3p": 17, "La 4f": 4, "the rest": 8}, "states_at_the_fermi_level_per_eV_per_atom_of_its_element": {"La 5d": 0.34, "La 4f": 0.05, "Ru 4d": 0.49, "P 3p": 0.19}}, "ground_state": {"method": "r²SCAN", "program": "our DFT code", "energy_above_hull_meV_per_atom": 109, "magnetic_order": "none"}, "notes_on_the_results": {"notes": ["Part of La 5d lies far down, among the s bands, which pull its lower mark down to −7.3 eV, so that isn't given as a value.", "Within 1.5 eV of the Fermi level the density of states, per eV and atom and averaged over about 0.1 eV, is highest (1.73) at −1.00 eV. It stays above half of that from −1.18 to −0.78 eV. Within 1.5 eV of the Fermi level it is lowest (0.19) at +0.30 eV."]}, "run_times": {"this_property": ["Our DFT code, r²SCAN single point with density of states (12 atoms, 6×6×6 k-mesh, 11×11×11 k-mesh for the density of states): 27 s on 16 vCPUs (AMD EPYC)."]}}